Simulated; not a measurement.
{"series": "on several surfaces: ZrBr₄ binds at X–H and loses Br as HBr", "what_changes": "the surface", "about": "These values are gathered from the members' own records, and the series may have further members that aren't given here. A pair of members is compared in the methods that have both. The methods disagree on it if two put it in opposite orders, each by more than any stated margin, and it's otherwise too close to tell if one is within that margin. Signs are counted likewise. A percentage is null where the mean size is within the margin. Agreement between methods doesn't show that they're right.", "quantities": [{"quantity": "the barrier from the lowest earlier minimum on the surface to the saddle, in eV", "methods_and_checks": [{"for": ["Si(100)-(2×1), with one H on each dimer atom"], "about": "Plane-wave PAW DFT on slabs in VASP 6.6.1, with no zero-point terms. A learned potential proposed the structures, r²SCAN+rVV10 converged them, and any other method is a single point on those. This sort of step hasn't been checked against measurements. Where 17 of our saddles' energies from the gas were set against experiments, mostly for small molecules on silicon and metals, r²SCAN+rVV10 was off by 0.38 eV on average (70% of their mean size), and too low in 16. On the same structures the error was 0.30 eV (55%) in rev-vdW-DF2, 0.28 eV (51%) in RPBE. These checks, and any counts of repeated searches, are from calculations in our DFT code, another code. On our DFT code's structures for 81 cases, VASP's barriers and energies differed from that code's by a mean 0.016 eV in r²SCAN+rVV10 (1.4% of their mean size), by 0.009 eV or less in HSE06-D3(BJ) and RPBE (under 1%), and by 0.031 eV in rev-vdW-DF2 (3%). In the 38 quickest of 64 cases that were repeated whole, r²SCAN+rVV10's values differed by a median 0.013 eV (1%). But three of those searches ended with another path or site, and had values up to fourfold, or 1.5 eV, apart. RPBE has no dispersion term, so can put a state that dispersion binds, as it does a large adsorbed molecule, far too high. The methods' agreement is therefore also counted without it. A value “on a cluster” is a hybrid's on the slab, corrected to the named method on a cluster that is cut from it, and so isn't independent of that hybrid's."}, {"for": ["hydroxylated monoclinic HfO₂(-111), with 2.3 terminal OH and 2.3 bridging OH per nm²", "hydroxylated α-Al₂O₃(0001), with 15.3 bridging OH per nm²"], "about": "Plane-wave PAW DFT on slabs in VASP 6.6.1, with no zero-point terms. A learned potential proposed the structures, r²SCAN+rVV10 converged them, and any other method is a single point on those. This sort of step missed our check against measurements. Against 4 measured apparent activation energies, of silanes with silica's OH and of water with Al–CH₃, with zero-point terms added, r²SCAN+rVV10 was off by 0.27 eV on average (31% of their mean size), and too low in 2. On the same structures the error was 0.26 eV (30%) in HSE06-D3(BJ), 0.28 eV (33%) in rev-vdW-DF2, 0.48 eV (56%) in RPBE. Of 5 differences over 0.3 eV between those cases, r²SCAN+rVV10 had the right sign in 3, and was off by 0.45 eV (55%) on average. One reference was measured in supercritical CO₂, and one is our slope through two measured rates. No barrier of a metal precursor, or on a nitride, was checked. As a rough test of energies, one molecule's ligand exchanges in r²SCAN+rVV10 released this share of a whole cycle's measured heat, which includes the film's condensation: 72% for Al₂O₃. These checks, and any counts of repeated searches, are from calculations in our DFT code, another code. On our DFT code's structures for 81 cases, VASP's barriers and energies differed from that code's by a mean 0.016 eV in r²SCAN+rVV10 (1.4% of their mean size), by 0.009 eV or less in HSE06-D3(BJ) and RPBE (under 1%), and by 0.031 eV in rev-vdW-DF2 (3%). In the 38 quickest of 64 cases that were repeated whole, r²SCAN+rVV10's values differed by a median 0.013 eV (1%). But three of those searches ended with another path or site, and had values up to fourfold, or 1.5 eV, apart. RPBE has no dispersion term, so can put a state that dispersion binds, as it does a large adsorbed molecule, far too high. The methods' agreement is therefore also counted without it."}, {"for": ["α-cristobalite SiO₂(101) with 4.9 single silanols per nm²"], "about": "Plane-wave PAW DFT on slabs in VASP 6.6.1, with no zero-point terms. A learned potential proposed the structures, r²SCAN+rVV10 converged them, and any other method is a single point on those. This sort of step missed our check against measurements. Against 4 measured apparent activation energies, of silanes with silica's OH and of water with Al–CH₃, with zero-point terms added, r²SCAN+rVV10 was off by 0.27 eV on average (31% of their mean size), and too low in 2. On the same structures the error was 0.26 eV (30%) in HSE06-D3(BJ), 0.28 eV (33%) in rev-vdW-DF2, 0.48 eV (56%) in RPBE. Of 5 differences over 0.3 eV between those cases, r²SCAN+rVV10 had the right sign in 3, and was off by 0.45 eV (55%) on average. One reference was measured in supercritical CO₂, and one is our slope through two measured rates. No barrier of a metal precursor, or on a nitride, was checked. As a rough test of energies, one molecule's ligand exchanges in r²SCAN+rVV10 released this share of a whole cycle's measured heat, which includes the film's condensation: 72% for Al₂O₃. These checks, and any counts of repeated searches, are from calculations in our DFT code, another code. On our DFT code's structures for 81 cases, VASP's barriers and energies differed from that code's by a mean 0.016 eV in r²SCAN+rVV10 (1.4% of their mean size), by 0.009 eV or less in HSE06-D3(BJ) and RPBE (under 1%), and by 0.031 eV in rev-vdW-DF2 (3%). In the 38 quickest of 64 cases that were repeated whole, r²SCAN+rVV10's values differed by a median 0.013 eV (1%). But three of those searches ended with another path or site, and had values up to fourfold, or 1.5 eV, apart. RPBE has no dispersion term, so can put a state that dispersion binds, as it does a large adsorbed molecule, far too high. The methods' agreement is therefore also counted without it. A value “on a cluster” is a hybrid's on the slab, corrected to the named method on a cluster that is cut from it, and so isn't independent of that hybrid's."}], "members": [{"member": "Si(100)-(2×1), with one H on each dimer atom", "r²SCAN+rVV10": 1.68, "HSE06-D3(BJ)": 1.58, "rev-vdW-DF2": 1.6, "RPBE": 1.8, "ωB97M-V on a cluster": 1.77}, {"member": "hydroxylated monoclinic HfO₂(-111), with 2.3 terminal OH and 2.3 bridging OH per nm²", "note": "Its own record lists a doubt. Its largest rise ends at a product far above its lowest.", "r²SCAN+rVV10": 1.4, "HSE06-D3(BJ)": 1.49, "rev-vdW-DF2": 1.24, "RPBE": 0.64}, {"member": "hydroxylated α-Al₂O₃(0001), with 15.3 bridging OH per nm²", "note": "The path rises with no saddle."}, {"member": "α-cristobalite SiO₂(101) with 4.9 single silanols per nm²", "note": "Its value was withheld."}], "agreement": {"margin": 0.03, "all methods but RPBE and ωB97M-V on a cluster": {"on_each_member's_sign": {"agree": 2, "disagree": 0}, "on_each_pair's_order": {"agree": 1, "disagree": 0}}, "all methods": {"on_each_member's_sign": {"agree": 2, "disagree": 0}, "on_each_pair's_order": {"agree": 1, "disagree": 0}}, "HSE06-D3(BJ) against r²SCAN+rVV10": {"on_each_member's_sign": {"agree": 2, "disagree": 0}, "on_each_pair's_order": {"agree": 1, "disagree": 0}, "mean_difference": -0.005, "mean_absolute_difference_as_percent_of_the_mean_size": 6.2, "mean_absolute_difference_in_changes_between_members_as_percent_of_their_mean_size": 67.9}, "rev-vdW-DF2 against r²SCAN+rVV10": {"on_each_member's_sign": {"agree": 2, "disagree": 0}, "on_each_pair's_order": {"agree": 1, "disagree": 0}, "mean_difference": -0.12, "mean_absolute_difference_as_percent_of_the_mean_size": 7.8, "mean_absolute_difference_in_changes_between_members_as_percent_of_their_mean_size": 28.6}, "RPBE against r²SCAN+rVV10": {"on_each_member's_sign": {"agree": 2, "disagree": 0}, "on_each_pair's_order": {"agree": 1, "disagree": 0}, "mean_difference": -0.32, "mean_absolute_difference_as_percent_of_the_mean_size": 28.6, "mean_absolute_difference_in_changes_between_members_as_percent_of_their_mean_size": 314.3}}}, {"quantity": "the largest rise on the whole way from the reactants to the products, any desorption included, in eV", "methods_and_checks": [{"for": ["Si(100)-(2×1), with one H on each dimer atom"], "about": "Plane-wave PAW DFT on slabs in VASP 6.6.1, with no zero-point terms. A learned potential proposed the structures, r²SCAN+rVV10 converged them, and any other method is a single point on those. This sort of step hasn't been checked against measurements. Where 17 of our saddles' energies from the gas were set against experiments, mostly for small molecules on silicon and metals, r²SCAN+rVV10 was off by 0.38 eV on average (70% of their mean size), and too low in 16. On the same structures the error was 0.30 eV (55%) in rev-vdW-DF2, 0.28 eV (51%) in RPBE. These checks, and any counts of repeated searches, are from calculations in our DFT code, another code. On our DFT code's structures for 81 cases, VASP's barriers and energies differed from that code's by a mean 0.016 eV in r²SCAN+rVV10 (1.4% of their mean size), by 0.009 eV or less in HSE06-D3(BJ) and RPBE (under 1%), and by 0.031 eV in rev-vdW-DF2 (3%). In the 38 quickest of 64 cases that were repeated whole, r²SCAN+rVV10's values differed by a median 0.013 eV (1%). But three of those searches ended with another path or site, and had values up to fourfold, or 1.5 eV, apart. RPBE has no dispersion term, so can put a state that dispersion binds, as it does a large adsorbed molecule, far too high. The methods' agreement is therefore also counted without it. A value “on a cluster” is a hybrid's on the slab, corrected to the named method on a cluster that is cut from it, and so isn't independent of that hybrid's."}, {"for": ["hydroxylated monoclinic HfO₂(-111), with 2.3 terminal OH and 2.3 bridging OH per nm²", "hydroxylated α-Al₂O₃(0001), with 15.3 bridging OH per nm²"], "about": "Plane-wave PAW DFT on slabs in VASP 6.6.1, with no zero-point terms. A learned potential proposed the structures, r²SCAN+rVV10 converged them, and any other method is a single point on those. This sort of step missed our check against measurements. Against 4 measured apparent activation energies, of silanes with silica's OH and of water with Al–CH₃, with zero-point terms added, r²SCAN+rVV10 was off by 0.27 eV on average (31% of their mean size), and too low in 2. On the same structures the error was 0.26 eV (30%) in HSE06-D3(BJ), 0.28 eV (33%) in rev-vdW-DF2, 0.48 eV (56%) in RPBE. Of 5 differences over 0.3 eV between those cases, r²SCAN+rVV10 had the right sign in 3, and was off by 0.45 eV (55%) on average. One reference was measured in supercritical CO₂, and one is our slope through two measured rates. No barrier of a metal precursor, or on a nitride, was checked. As a rough test of energies, one molecule's ligand exchanges in r²SCAN+rVV10 released this share of a whole cycle's measured heat, which includes the film's condensation: 72% for Al₂O₃. These checks, and any counts of repeated searches, are from calculations in our DFT code, another code. On our DFT code's structures for 81 cases, VASP's barriers and energies differed from that code's by a mean 0.016 eV in r²SCAN+rVV10 (1.4% of their mean size), by 0.009 eV or less in HSE06-D3(BJ) and RPBE (under 1%), and by 0.031 eV in rev-vdW-DF2 (3%). In the 38 quickest of 64 cases that were repeated whole, r²SCAN+rVV10's values differed by a median 0.013 eV (1%). But three of those searches ended with another path or site, and had values up to fourfold, or 1.5 eV, apart. RPBE has no dispersion term, so can put a state that dispersion binds, as it does a large adsorbed molecule, far too high. The methods' agreement is therefore also counted without it."}, {"for": ["α-cristobalite SiO₂(101) with 4.9 single silanols per nm²"], "about": "Plane-wave PAW DFT on slabs in VASP 6.6.1, with no zero-point terms. A learned potential proposed the structures, r²SCAN+rVV10 converged them, and any other method is a single point on those. This sort of step missed our check against measurements. Against 4 measured apparent activation energies, of silanes with silica's OH and of water with Al–CH₃, with zero-point terms added, r²SCAN+rVV10 was off by 0.27 eV on average (31% of their mean size), and too low in 2. On the same structures the error was 0.26 eV (30%) in HSE06-D3(BJ), 0.28 eV (33%) in rev-vdW-DF2, 0.48 eV (56%) in RPBE. Of 5 differences over 0.3 eV between those cases, r²SCAN+rVV10 had the right sign in 3, and was off by 0.45 eV (55%) on average. One reference was measured in supercritical CO₂, and one is our slope through two measured rates. No barrier of a metal precursor, or on a nitride, was checked. As a rough test of energies, one molecule's ligand exchanges in r²SCAN+rVV10 released this share of a whole cycle's measured heat, which includes the film's condensation: 72% for Al₂O₃. These checks, and any counts of repeated searches, are from calculations in our DFT code, another code. On our DFT code's structures for 81 cases, VASP's barriers and energies differed from that code's by a mean 0.016 eV in r²SCAN+rVV10 (1.4% of their mean size), by 0.009 eV or less in HSE06-D3(BJ) and RPBE (under 1%), and by 0.031 eV in rev-vdW-DF2 (3%). In the 38 quickest of 64 cases that were repeated whole, r²SCAN+rVV10's values differed by a median 0.013 eV (1%). But three of those searches ended with another path or site, and had values up to fourfold, or 1.5 eV, apart. RPBE has no dispersion term, so can put a state that dispersion binds, as it does a large adsorbed molecule, far too high. The methods' agreement is therefore also counted without it. A value “on a cluster” is a hybrid's on the slab, corrected to the named method on a cluster that is cut from it, and so isn't independent of that hybrid's."}], "members": [{"member": "Si(100)-(2×1), with one H on each dimer atom", "r²SCAN+rVV10": 1.85, "HSE06-D3(BJ)": 1.81, "rev-vdW-DF2": 1.78, "RPBE": 2.32, "ωB97M-V on a cluster": 1.89}, {"member": "hydroxylated monoclinic HfO₂(-111), with 2.3 terminal OH and 2.3 bridging OH per nm²", "note": "Its own record lists a doubt. Its largest rise ends at a product far above its lowest.", "r²SCAN+rVV10": 1.77, "HSE06-D3(BJ)": 1.88, "rev-vdW-DF2": 1.55, "RPBE": 0.64}, {"member": "hydroxylated α-Al₂O₃(0001), with 15.3 bridging OH per nm²", "note": "No saddle was found. Its own record lists a doubt. Its path starts with one bond already parted, for which no saddle was located. Its path starts with a bond already parted, so its barrier may be only a later part's. Its largest rise ends at a product far above its lowest.", "r²SCAN+rVV10": 1.44, "HSE06-D3(BJ)": 1.5, "rev-vdW-DF2": 1.33, "RPBE": 0.53}, {"member": "α-cristobalite SiO₂(101) with 4.9 single silanols per nm²", "note": "Its value was withheld."}], "agreement": {"margin": 0.03, "all methods but RPBE and ωB97M-V on a cluster": {"on_each_member's_sign": {"agree": 3, "disagree": 0}, "on_each_pair's_order": {"agree": 2, "disagree": 1}}, "all methods": {"on_each_member's_sign": {"agree": 3, "disagree": 0}, "on_each_pair's_order": {"agree": 2, "disagree": 1}}, "HSE06-D3(BJ) against r²SCAN+rVV10": {"on_each_member's_sign": {"agree": 3, "disagree": 0}, "on_each_pair's_order": {"agree": 2, "disagree": 1}, "mean_difference": 0.0433, "mean_absolute_difference_as_percent_of_the_mean_size": 4.2, "mean_absolute_difference_in_changes_between_members_as_percent_of_their_mean_size": 36.6}, "rev-vdW-DF2 against r²SCAN+rVV10": {"on_each_member's_sign": {"agree": 3, "disagree": 0}, "on_each_pair's_order": {"agree": 3, "disagree": 0}, "mean_difference": -0.133, "mean_absolute_difference_as_percent_of_the_mean_size": 7.9, "mean_absolute_difference_in_changes_between_members_as_percent_of_their_mean_size": 36.6}, "RPBE against r²SCAN+rVV10": {"on_each_member's_sign": {"agree": 3, "disagree": 0}, "on_each_pair's_order": {"agree": 3, "disagree": 0}, "mean_difference": -0.523, "mean_absolute_difference_as_percent_of_the_mean_size": 49.6, "mean_absolute_difference_in_changes_between_members_as_percent_of_their_mean_size": 390.2}}}, {"quantity": "the saddle's energy from the gas, in eV", "methods_and_checks": [{"for": ["Si(100)-(2×1), with one H on each dimer atom"], "about": "Plane-wave PAW DFT on slabs in VASP 6.6.1, with no zero-point terms. A learned potential proposed the structures, r²SCAN+rVV10 converged them, and any other method is a single point on those. This sort of step hasn't been checked against measurements. Where 17 of our saddles' energies from the gas were set against experiments, mostly for small molecules on silicon and metals, r²SCAN+rVV10 was off by 0.38 eV on average (70% of their mean size), and too low in 16. On the same structures the error was 0.30 eV (55%) in rev-vdW-DF2, 0.28 eV (51%) in RPBE. These checks, and any counts of repeated searches, are from calculations in our DFT code, another code. On our DFT code's structures for 81 cases, VASP's barriers and energies differed from that code's by a mean 0.016 eV in r²SCAN+rVV10 (1.4% of their mean size), by 0.009 eV or less in HSE06-D3(BJ) and RPBE (under 1%), and by 0.031 eV in rev-vdW-DF2 (3%). In the 38 quickest of 64 cases that were repeated whole, r²SCAN+rVV10's values differed by a median 0.013 eV (1%). But three of those searches ended with another path or site, and had values up to fourfold, or 1.5 eV, apart. RPBE has no dispersion term, so can put a state that dispersion binds, as it does a large adsorbed molecule, far too high. The methods' agreement is therefore also counted without it. A value “on a cluster” is a hybrid's on the slab, corrected to the named method on a cluster that is cut from it, and so isn't independent of that hybrid's."}, {"for": ["hydroxylated monoclinic HfO₂(-111), with 2.3 terminal OH and 2.3 bridging OH per nm²", "hydroxylated α-Al₂O₃(0001), with 15.3 bridging OH per nm²"], "about": "Plane-wave PAW DFT on slabs in VASP 6.6.1, with no zero-point terms. A learned potential proposed the structures, r²SCAN+rVV10 converged them, and any other method is a single point on those. This sort of step missed our check against measurements. Against 4 measured apparent activation energies, of silanes with silica's OH and of water with Al–CH₃, with zero-point terms added, r²SCAN+rVV10 was off by 0.27 eV on average (31% of their mean size), and too low in 2. On the same structures the error was 0.26 eV (30%) in HSE06-D3(BJ), 0.28 eV (33%) in rev-vdW-DF2, 0.48 eV (56%) in RPBE. Of 5 differences over 0.3 eV between those cases, r²SCAN+rVV10 had the right sign in 3, and was off by 0.45 eV (55%) on average. One reference was measured in supercritical CO₂, and one is our slope through two measured rates. No barrier of a metal precursor, or on a nitride, was checked. As a rough test of energies, one molecule's ligand exchanges in r²SCAN+rVV10 released this share of a whole cycle's measured heat, which includes the film's condensation: 72% for Al₂O₃. These checks, and any counts of repeated searches, are from calculations in our DFT code, another code. On our DFT code's structures for 81 cases, VASP's barriers and energies differed from that code's by a mean 0.016 eV in r²SCAN+rVV10 (1.4% of their mean size), by 0.009 eV or less in HSE06-D3(BJ) and RPBE (under 1%), and by 0.031 eV in rev-vdW-DF2 (3%). In the 38 quickest of 64 cases that were repeated whole, r²SCAN+rVV10's values differed by a median 0.013 eV (1%). But three of those searches ended with another path or site, and had values up to fourfold, or 1.5 eV, apart. RPBE has no dispersion term, so can put a state that dispersion binds, as it does a large adsorbed molecule, far too high. The methods' agreement is therefore also counted without it."}, {"for": ["α-cristobalite SiO₂(101) with 4.9 single silanols per nm²"], "about": "Plane-wave PAW DFT on slabs in VASP 6.6.1, with no zero-point terms. A learned potential proposed the structures, r²SCAN+rVV10 converged them, and any other method is a single point on those. This sort of step missed our check against measurements. Against 4 measured apparent activation energies, of silanes with silica's OH and of water with Al–CH₃, with zero-point terms added, r²SCAN+rVV10 was off by 0.27 eV on average (31% of their mean size), and too low in 2. On the same structures the error was 0.26 eV (30%) in HSE06-D3(BJ), 0.28 eV (33%) in rev-vdW-DF2, 0.48 eV (56%) in RPBE. Of 5 differences over 0.3 eV between those cases, r²SCAN+rVV10 had the right sign in 3, and was off by 0.45 eV (55%) on average. One reference was measured in supercritical CO₂, and one is our slope through two measured rates. No barrier of a metal precursor, or on a nitride, was checked. As a rough test of energies, one molecule's ligand exchanges in r²SCAN+rVV10 released this share of a whole cycle's measured heat, which includes the film's condensation: 72% for Al₂O₃. These checks, and any counts of repeated searches, are from calculations in our DFT code, another code. On our DFT code's structures for 81 cases, VASP's barriers and energies differed from that code's by a mean 0.016 eV in r²SCAN+rVV10 (1.4% of their mean size), by 0.009 eV or less in HSE06-D3(BJ) and RPBE (under 1%), and by 0.031 eV in rev-vdW-DF2 (3%). In the 38 quickest of 64 cases that were repeated whole, r²SCAN+rVV10's values differed by a median 0.013 eV (1%). But three of those searches ended with another path or site, and had values up to fourfold, or 1.5 eV, apart. RPBE has no dispersion term, so can put a state that dispersion binds, as it does a large adsorbed molecule, far too high. The methods' agreement is therefore also counted without it. A value “on a cluster” is a hybrid's on the slab, corrected to the named method on a cluster that is cut from it, and so isn't independent of that hybrid's."}], "members": [{"member": "Si(100)-(2×1), with one H on each dimer atom", "r²SCAN+rVV10": 1.2, "HSE06-D3(BJ)": 0.79, "rev-vdW-DF2": 1.09, "RPBE": 2.32, "ωB97M-V on a cluster": 1.05}, {"member": "hydroxylated monoclinic HfO₂(-111), with 2.3 terminal OH and 2.3 bridging OH per nm²", "note": "Its own record lists a doubt. Its largest rise ends at a product far above its lowest.", "r²SCAN+rVV10": -1.6, "HSE06-D3(BJ)": -1.95, "rev-vdW-DF2": -1.34, "RPBE": 0.27}, {"member": "hydroxylated α-Al₂O₃(0001), with 15.3 bridging OH per nm²", "note": "The path rises with no saddle."}, {"member": "α-cristobalite SiO₂(101) with 4.9 single silanols per nm²", "note": "Its value was withheld."}], "agreement": {"margin": 0.03, "all methods but RPBE and ωB97M-V on a cluster": {"on_each_member's_sign": {"agree": 2, "disagree": 0}, "on_each_pair's_order": {"agree": 1, "disagree": 0}}, "all methods": {"on_each_member's_sign": {"agree": 1, "disagree": 1}, "on_each_pair's_order": {"agree": 1, "disagree": 0}}, "HSE06-D3(BJ) against r²SCAN+rVV10": {"on_each_member's_sign": {"agree": 2, "disagree": 0}, "on_each_pair's_order": {"agree": 1, "disagree": 0}, "mean_difference": -0.38, "mean_absolute_difference_as_percent_of_the_mean_size": 27.1, "mean_absolute_difference_in_changes_between_members_as_percent_of_their_mean_size": 2.1}, "rev-vdW-DF2 against r²SCAN+rVV10": {"on_each_member's_sign": {"agree": 2, "disagree": 0}, "on_each_pair's_order": {"agree": 1, "disagree": 0}, "mean_difference": 0.075, "mean_absolute_difference_as_percent_of_the_mean_size": 13.2, "mean_absolute_difference_in_changes_between_members_as_percent_of_their_mean_size": 13.2}, "RPBE against r²SCAN+rVV10": {"on_each_member's_sign": {"agree": 1, "disagree": 1}, "on_each_pair's_order": {"agree": 1, "disagree": 0}, "mean_difference": 1.5, "mean_absolute_difference_as_percent_of_the_mean_size": 106.8, "mean_absolute_difference_in_changes_between_members_as_percent_of_their_mean_size": 26.8}}}, {"quantity": "the adsorption energy, in eV", "methods_and_checks": [{"for": ["Si(100)-(2×1), with one H on each dimer atom"], "about": "Plane-wave PAW DFT on slabs in VASP 6.6.1, with no zero-point terms. A learned potential proposed the structures, r²SCAN+rVV10 converged them, and any other method is a single point on those. This sort of step hasn't been checked against measurements. Where 17 of our saddles' energies from the gas were set against experiments, mostly for small molecules on silicon and metals, r²SCAN+rVV10 was off by 0.38 eV on average (70% of their mean size), and too low in 16. On the same structures the error was 0.30 eV (55%) in rev-vdW-DF2, 0.28 eV (51%) in RPBE. These checks, and any counts of repeated searches, are from calculations in our DFT code, another code. On our DFT code's structures for 81 cases, VASP's barriers and energies differed from that code's by a mean 0.016 eV in r²SCAN+rVV10 (1.4% of their mean size), by 0.009 eV or less in HSE06-D3(BJ) and RPBE (under 1%), and by 0.031 eV in rev-vdW-DF2 (3%). In the 38 quickest of 64 cases that were repeated whole, r²SCAN+rVV10's values differed by a median 0.013 eV (1%). But three of those searches ended with another path or site, and had values up to fourfold, or 1.5 eV, apart. RPBE has no dispersion term, so can put a state that dispersion binds, as it does a large adsorbed molecule, far too high. The methods' agreement is therefore also counted without it. A value “on a cluster” is a hybrid's on the slab, corrected to the named method on a cluster that is cut from it, and so isn't independent of that hybrid's."}, {"for": ["hydroxylated monoclinic HfO₂(-111), with 2.3 terminal OH and 2.3 bridging OH per nm²", "hydroxylated α-Al₂O₃(0001), with 15.3 bridging OH per nm²"], "about": "Plane-wave PAW DFT on slabs in VASP 6.6.1, with no zero-point terms. A learned potential proposed the structures, r²SCAN+rVV10 converged them, and any other method is a single point on those. This sort of step missed our check against measurements. Against 4 measured apparent activation energies, of silanes with silica's OH and of water with Al–CH₃, with zero-point terms added, r²SCAN+rVV10 was off by 0.27 eV on average (31% of their mean size), and too low in 2. On the same structures the error was 0.26 eV (30%) in HSE06-D3(BJ), 0.28 eV (33%) in rev-vdW-DF2, 0.48 eV (56%) in RPBE. Of 5 differences over 0.3 eV between those cases, r²SCAN+rVV10 had the right sign in 3, and was off by 0.45 eV (55%) on average. One reference was measured in supercritical CO₂, and one is our slope through two measured rates. No barrier of a metal precursor, or on a nitride, was checked. As a rough test of energies, one molecule's ligand exchanges in r²SCAN+rVV10 released this share of a whole cycle's measured heat, which includes the film's condensation: 72% for Al₂O₃. These checks, and any counts of repeated searches, are from calculations in our DFT code, another code. On our DFT code's structures for 81 cases, VASP's barriers and energies differed from that code's by a mean 0.016 eV in r²SCAN+rVV10 (1.4% of their mean size), by 0.009 eV or less in HSE06-D3(BJ) and RPBE (under 1%), and by 0.031 eV in rev-vdW-DF2 (3%). In the 38 quickest of 64 cases that were repeated whole, r²SCAN+rVV10's values differed by a median 0.013 eV (1%). But three of those searches ended with another path or site, and had values up to fourfold, or 1.5 eV, apart. RPBE has no dispersion term, so can put a state that dispersion binds, as it does a large adsorbed molecule, far too high. The methods' agreement is therefore also counted without it."}, {"for": ["α-cristobalite SiO₂(101) with 4.9 single silanols per nm²"], "about": "Plane-wave PAW DFT on slabs in VASP 6.6.1, with no zero-point terms. A learned potential proposed the structures, r²SCAN+rVV10 converged them, and any other method is a single point on those. This sort of step missed our check against measurements. Against 4 measured apparent activation energies, of silanes with silica's OH and of water with Al–CH₃, with zero-point terms added, r²SCAN+rVV10 was off by 0.27 eV on average (31% of their mean size), and too low in 2. On the same structures the error was 0.26 eV (30%) in HSE06-D3(BJ), 0.28 eV (33%) in rev-vdW-DF2, 0.48 eV (56%) in RPBE. Of 5 differences over 0.3 eV between those cases, r²SCAN+rVV10 had the right sign in 3, and was off by 0.45 eV (55%) on average. One reference was measured in supercritical CO₂, and one is our slope through two measured rates. No barrier of a metal precursor, or on a nitride, was checked. As a rough test of energies, one molecule's ligand exchanges in r²SCAN+rVV10 released this share of a whole cycle's measured heat, which includes the film's condensation: 72% for Al₂O₃. These checks, and any counts of repeated searches, are from calculations in our DFT code, another code. On our DFT code's structures for 81 cases, VASP's barriers and energies differed from that code's by a mean 0.016 eV in r²SCAN+rVV10 (1.4% of their mean size), by 0.009 eV or less in HSE06-D3(BJ) and RPBE (under 1%), and by 0.031 eV in rev-vdW-DF2 (3%). In the 38 quickest of 64 cases that were repeated whole, r²SCAN+rVV10's values differed by a median 0.013 eV (1%). But three of those searches ended with another path or site, and had values up to fourfold, or 1.5 eV, apart. RPBE has no dispersion term, so can put a state that dispersion binds, as it does a large adsorbed molecule, far too high. The methods' agreement is therefore also counted without it. A value “on a cluster” is a hybrid's on the slab, corrected to the named method on a cluster that is cut from it, and so isn't independent of that hybrid's."}], "members": [{"member": "Si(100)-(2×1), with one H on each dimer atom", "r²SCAN+rVV10": -0.48, "HSE06-D3(BJ)": -0.8, "rev-vdW-DF2": -0.51, "RPBE": 0.52, "ωB97M-V on a cluster": -0.73}, {"member": "hydroxylated monoclinic HfO₂(-111), with 2.3 terminal OH and 2.3 bridging OH per nm²", "note": "Its own record lists a doubt. In its adsorbed state a bond of the surface's own has already changed. Its largest rise ends at a product far above its lowest.", "r²SCAN+rVV10": -3.0, "HSE06-D3(BJ)": -3.43, "rev-vdW-DF2": -2.58, "RPBE": -0.38}, {"member": "hydroxylated α-Al₂O₃(0001), with 15.3 bridging OH per nm²", "note": "Its own record lists a doubt. Its path starts with one bond already parted, for which no saddle was located. Its path starts with a bond already parted, so its barrier may be only a later part's. Its largest rise ends at a product far above its lowest.", "r²SCAN+rVV10": -2.76, "HSE06-D3(BJ)": -3.19, "rev-vdW-DF2": -2.56, "RPBE": -0.59}, {"member": "α-cristobalite SiO₂(101) with 4.9 single silanols per nm²", "r²SCAN+rVV10": -1.1, "HSE06-D3(BJ)": -1.23, "rev-vdW-DF2": -0.92, "RPBE": 0.35, "ωB97M-V on a cluster": -1.34}], "agreement": {"margin": 0.03, "all methods but RPBE and ωB97M-V on a cluster": {"on_each_member's_sign": {"agree": 4, "disagree": 0}, "on_each_pair's_order": {"agree": 5, "disagree": 0, "too_close_to_tell": 1}}, "all methods": {"on_each_member's_sign": {"agree": 2, "disagree": 2}, "on_each_pair's_order": {"agree": 5, "disagree": 1}}, "HSE06-D3(BJ) against r²SCAN+rVV10": {"on_each_member's_sign": {"agree": 4, "disagree": 0}, "on_each_pair's_order": {"agree": 6, "disagree": 0}, "mean_difference": -0.328, "mean_absolute_difference_as_percent_of_the_mean_size": 17.8, "mean_absolute_difference_in_changes_between_members_as_percent_of_their_mean_size": 11.0}, "rev-vdW-DF2 against r²SCAN+rVV10": {"on_each_member's_sign": {"agree": 4, "disagree": 0}, "on_each_pair's_order": {"agree": 5, "disagree": 0, "too_close_to_tell": 1}, "mean_difference": 0.192, "mean_absolute_difference_as_percent_of_the_mean_size": 11.3, "mean_absolute_difference_in_changes_between_members_as_percent_of_their_mean_size": 14.9}, "RPBE against r²SCAN+rVV10": {"on_each_member's_sign": {"agree": 2, "disagree": 2}, "on_each_pair's_order": {"agree": 5, "disagree": 1}, "mean_difference": 1.81, "mean_absolute_difference_as_percent_of_the_mean_size": 98.6, "mean_absolute_difference_in_changes_between_members_as_percent_of_their_mean_size": 60.5}, "ωB97M-V on a cluster against r²SCAN+rVV10": {"on_each_member's_sign": {"agree": 2, "disagree": 0}, "on_each_pair's_order": {"agree": 1, "disagree": 0}, "mean_difference": -0.245, "mean_absolute_difference_as_percent_of_the_mean_size": 31.0, "mean_absolute_difference_in_changes_between_members_as_percent_of_their_mean_size": 1.6}}}, {"quantity": "the reaction energy, in eV", "methods_and_checks": [{"for": ["Si(100)-(2×1), with one H on each dimer atom"], "about": "Plane-wave PAW DFT on slabs in VASP 6.6.1, with no zero-point terms. A learned potential proposed the structures, r²SCAN+rVV10 converged them, and any other method is a single point on those. This sort of step hasn't been checked against measurements. Where 17 of our saddles' energies from the gas were set against experiments, mostly for small molecules on silicon and metals, r²SCAN+rVV10 was off by 0.38 eV on average (70% of their mean size), and too low in 16. On the same structures the error was 0.30 eV (55%) in rev-vdW-DF2, 0.28 eV (51%) in RPBE. These checks, and any counts of repeated searches, are from calculations in our DFT code, another code. On our DFT code's structures for 81 cases, VASP's barriers and energies differed from that code's by a mean 0.016 eV in r²SCAN+rVV10 (1.4% of their mean size), by 0.009 eV or less in HSE06-D3(BJ) and RPBE (under 1%), and by 0.031 eV in rev-vdW-DF2 (3%). In the 38 quickest of 64 cases that were repeated whole, r²SCAN+rVV10's values differed by a median 0.013 eV (1%). But three of those searches ended with another path or site, and had values up to fourfold, or 1.5 eV, apart. RPBE has no dispersion term, so can put a state that dispersion binds, as it does a large adsorbed molecule, far too high. The methods' agreement is therefore also counted without it. A value “on a cluster” is a hybrid's on the slab, corrected to the named method on a cluster that is cut from it, and so isn't independent of that hybrid's."}, {"for": ["hydroxylated monoclinic HfO₂(-111), with 2.3 terminal OH and 2.3 bridging OH per nm²", "hydroxylated α-Al₂O₃(0001), with 15.3 bridging OH per nm²"], "about": "Plane-wave PAW DFT on slabs in VASP 6.6.1, with no zero-point terms. A learned potential proposed the structures, r²SCAN+rVV10 converged them, and any other method is a single point on those. This sort of step missed our check against measurements. Against 4 measured apparent activation energies, of silanes with silica's OH and of water with Al–CH₃, with zero-point terms added, r²SCAN+rVV10 was off by 0.27 eV on average (31% of their mean size), and too low in 2. On the same structures the error was 0.26 eV (30%) in HSE06-D3(BJ), 0.28 eV (33%) in rev-vdW-DF2, 0.48 eV (56%) in RPBE. Of 5 differences over 0.3 eV between those cases, r²SCAN+rVV10 had the right sign in 3, and was off by 0.45 eV (55%) on average. One reference was measured in supercritical CO₂, and one is our slope through two measured rates. No barrier of a metal precursor, or on a nitride, was checked. As a rough test of energies, one molecule's ligand exchanges in r²SCAN+rVV10 released this share of a whole cycle's measured heat, which includes the film's condensation: 72% for Al₂O₃. These checks, and any counts of repeated searches, are from calculations in our DFT code, another code. On our DFT code's structures for 81 cases, VASP's barriers and energies differed from that code's by a mean 0.016 eV in r²SCAN+rVV10 (1.4% of their mean size), by 0.009 eV or less in HSE06-D3(BJ) and RPBE (under 1%), and by 0.031 eV in rev-vdW-DF2 (3%). In the 38 quickest of 64 cases that were repeated whole, r²SCAN+rVV10's values differed by a median 0.013 eV (1%). But three of those searches ended with another path or site, and had values up to fourfold, or 1.5 eV, apart. RPBE has no dispersion term, so can put a state that dispersion binds, as it does a large adsorbed molecule, far too high. The methods' agreement is therefore also counted without it."}, {"for": ["α-cristobalite SiO₂(101) with 4.9 single silanols per nm²"], "about": "Plane-wave PAW DFT on slabs in VASP 6.6.1, with no zero-point terms. A learned potential proposed the structures, r²SCAN+rVV10 converged them, and any other method is a single point on those. This sort of step missed our check against measurements. Against 4 measured apparent activation energies, of silanes with silica's OH and of water with Al–CH₃, with zero-point terms added, r²SCAN+rVV10 was off by 0.27 eV on average (31% of their mean size), and too low in 2. On the same structures the error was 0.26 eV (30%) in HSE06-D3(BJ), 0.28 eV (33%) in rev-vdW-DF2, 0.48 eV (56%) in RPBE. Of 5 differences over 0.3 eV between those cases, r²SCAN+rVV10 had the right sign in 3, and was off by 0.45 eV (55%) on average. One reference was measured in supercritical CO₂, and one is our slope through two measured rates. No barrier of a metal precursor, or on a nitride, was checked. As a rough test of energies, one molecule's ligand exchanges in r²SCAN+rVV10 released this share of a whole cycle's measured heat, which includes the film's condensation: 72% for Al₂O₃. These checks, and any counts of repeated searches, are from calculations in our DFT code, another code. On our DFT code's structures for 81 cases, VASP's barriers and energies differed from that code's by a mean 0.016 eV in r²SCAN+rVV10 (1.4% of their mean size), by 0.009 eV or less in HSE06-D3(BJ) and RPBE (under 1%), and by 0.031 eV in rev-vdW-DF2 (3%). In the 38 quickest of 64 cases that were repeated whole, r²SCAN+rVV10's values differed by a median 0.013 eV (1%). But three of those searches ended with another path or site, and had values up to fourfold, or 1.5 eV, apart. RPBE has no dispersion term, so can put a state that dispersion binds, as it does a large adsorbed molecule, far too high. The methods' agreement is therefore also counted without it. A value “on a cluster” is a hybrid's on the slab, corrected to the named method on a cluster that is cut from it, and so isn't independent of that hybrid's."}], "members": [{"member": "Si(100)-(2×1), with one H on each dimer atom", "r²SCAN+rVV10": 1.37, "HSE06-D3(BJ)": 1.01, "rev-vdW-DF2": 1.26, "RPBE": 1.84, "ωB97M-V on a cluster": 1.16}, {"member": "hydroxylated monoclinic HfO₂(-111), with 2.3 terminal OH and 2.3 bridging OH per nm²", "note": "Its own record lists a doubt. Its largest rise ends at a product far above its lowest.", "r²SCAN+rVV10": -1.8, "HSE06-D3(BJ)": -2.12, "rev-vdW-DF2": -1.51, "RPBE": -0.11}, {"member": "hydroxylated α-Al₂O₃(0001), with 15.3 bridging OH per nm²", "note": "Its own record lists a doubt. Its path starts with a bond already parted, so its barrier may be only a later part's. Its largest rise ends at a product far above its lowest.", "r²SCAN+rVV10": -1.83, "HSE06-D3(BJ)": -2.2, "rev-vdW-DF2": -1.7, "RPBE": -0.49}, {"member": "α-cristobalite SiO₂(101) with 4.9 single silanols per nm²", "r²SCAN+rVV10": -0.58, "HSE06-D3(BJ)": -0.72, "rev-vdW-DF2": -0.49, "RPBE": 0.25}], "agreement": {"margin": 0.03, "all methods but RPBE and ωB97M-V on a cluster": {"on_each_member's_sign": {"agree": 4, "disagree": 0}, "on_each_pair's_order": {"agree": 5, "disagree": 0, "too_close_to_tell": 1}}, "all methods": {"on_each_member's_sign": {"agree": 3, "disagree": 1}, "on_each_pair's_order": {"agree": 5, "disagree": 0, "too_close_to_tell": 1}}, "HSE06-D3(BJ) against r²SCAN+rVV10": {"on_each_member's_sign": {"agree": 4, "disagree": 0}, "on_each_pair's_order": {"agree": 5, "disagree": 0, "too_close_to_tell": 1}, "mean_difference": -0.298, "mean_absolute_difference_as_percent_of_the_mean_size": 21.3, "mean_absolute_difference_in_changes_between_members_as_percent_of_their_mean_size": 6.7}, "rev-vdW-DF2 against r²SCAN+rVV10": {"on_each_member's_sign": {"agree": 4, "disagree": 0}, "on_each_pair's_order": {"agree": 5, "disagree": 0, "too_close_to_tell": 1}, "mean_difference": 0.1, "mean_absolute_difference_as_percent_of_the_mean_size": 11.1, "mean_absolute_difference_in_changes_between_members_as_percent_of_their_mean_size": 11.5}, "RPBE against r²SCAN+rVV10": {"on_each_member's_sign": {"agree": 3, "disagree": 1}, "on_each_pair's_order": {"agree": 5, "disagree": 0, "too_close_to_tell": 1}, "mean_difference": 1.08, "mean_absolute_difference_as_percent_of_the_mean_size": 77.6, "mean_absolute_difference_in_changes_between_members_as_percent_of_their_mean_size": 38.5}}}]}